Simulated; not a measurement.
{"formula": "FeIr3", "space_group": "Pmmn", "property": "altermagnetism and spin splitting", "method": {"name": "r²SCAN", "program": "dft", "known_error": "Its classing of a given order agreed with a second analysis for all 137 antiferromagnets in our tests, so it is as sure as the calculated order and structure."}, "notes": ["The values leave out spin–orbit coupling.", "The remaining notes are on the crystal's structure and ground state.", "r²SCAN puts the magnetic metals Cr, Fe and Co too low in energy beside many of their compounds, so one that has been made can seem unstable, most of all where that element is among its competing phases.", "r²SCAN can give a metal moments that are too large, or that the real one lacks, and can choose the wrong order."], "caution": "The crystal's structure or ground state is in some doubt; see the notes after the results.", "structure": {"origin_choice": 2, "cell": {"a": 4.351, "b": 5.42, "c": 4.663}, "sites": [["Fe", "2a", 0.25, 0.25, 0.1674], ["Ir", "2b", 0.25, 0.75, 0.1631], ["Ir", "4e", 0.25, 0.5009, 0.668]], "relaxed_in": "r²SCAN", "starting_structure": "a calculated one from the Open Quantum Materials Database"}, "values": {"is_altermagnet": false, "largest_spin_moment_within_a_sphere_μB": 3.14}, "ground_state": {"method": "r²SCAN", "program": "dft", "energy_above_hull_meV_per_atom": 46, "magnetic_order": "antiferromagnetic"}, "notes_on_the_results": {"notes": ["In the calculated order, spins are opposed in 1/4 of the Fe–Fe pairs at 3.81 Å and in half at 4.35 Å. The real crystal's pattern can be another.", "It isn't an altermagnet, since a translation takes one spin's atoms to the other's, which makes the two spins' bands the same at every k-point. None of the orders that were searched is one.", "The remaining notes are on the crystal's structure and ground state.", "Another structure of this formula, one from the Materials Project in space group I4/mmm, lies 30 meV per atom below the crystal.", "Another structure of this formula, one from the Materials Project in space group Pm-3m, lies 15 meV per atom below the crystal.", "In its magnetic order, a distortion shifts atoms by up to 0.01 Å, which is averaged out in the structure that is given."]}}